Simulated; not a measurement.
{"material": "amorphous SiO₂/largely crystalline HfO₂ with an oxide layer of 75% Be and 25% Li", "family": "dipole layers between amorphous silica and largely crystalline hafnia", "design": {"dopant": "Li", "codopant": "Be", "share": 75}, "added_cations_1e14_per_cm2": {"Be": 5.44, "Li": 1.81}, "method": "Learned potentials made this structure. NEP89 quenched the two films, and PET-MAD relaxed them, and then, with every mass set to 25 u, melted the middle of the stack at 5000 K, held it at 3200 K for 4.5 ps, cooled it to 1400 K in 9 ps and then to 100 K, and relaxed it. r²SCAN at 500 eV (PAW, Γ point, dipole correction) then relaxed it for up to 12 steps, towards 0.12 eV/Å. Atoms tagged 0 stayed where the potentials put them, and those tagged 2 moved as one body. The undoped stacks' and crystalline oxides' values were calculated beforehand in the DFT code, with the same PAW files. A threshold shift is the vacuum step of a blank, which is the same stack with a layer of HfO₂, less this stack's.", "check_against_measurements": "This method missed its check: for six elements, differences between mean shifts were 0.32 V off, where 0.25 was allowed and predicting no change gives 0.44. That supports a large change's direction, and not its size. The other quantities are unchecked. No measured shift was compared for Be. No measured shift was compared for Li.", "limits": "There is no silicon channel, gate metal or fixed charge, and the layer was put at the interface by hand. The potentials have no explicit long-range electrostatics. PET-MAD's energies favour large dipoles more than r²SCAN's do, so it probably exaggerates differences between layers. The slab's free faces can set its gap. The melt's height is fixed by an assumed volume for each oxide, which the added thickness mostly repeats.", "note": "This is one small glass. Its step scatters from glass to glass by 0.6 to 1.2 V, depending on the layer, so only the mean of many is a prediction. A state's shares are as the DFT code divides it among the atoms, and another division would give other shares.", "zero_of_the_shifts": "The blank only adds HfO₂ to HfO₂, which should shift nothing, yet its vacuum step lies 0.26 ± 0.05 V from that of the stack with no layer, for an unknown cause. So the zero of these shifts is unsure by about that much, and those from the blank were mostly more negative than the measured ones. This layer's mean shift is negative from the blank and positive from the stack with no layer, so the calculation doesn't show which way it moves a threshold.", "threshold_shift_of_all_cells_V": {"mean": -0.21, "standard_error": 0.079, "cells": 128, "mean_from_the_stack_with_no_layer": 0.055}, "r2SCAN": {"vacuum_step_hafnia_less_silica_eV": -2.022, "slab_gap_eV": 4.405, "highest_filled_state_shares": {"Si": 0.04, "O": 0.95, "Hf": 0.0, "Be": 0.01, "Li": 0.0}, "lowest_empty_state_shares": {"Si": 0.01, "O": 0.4, "Hf": 0.59, "Be": 0.0, "Li": 0.0}, "threshold_shift_V": 0.244, "largest_force_left_eV_per_angstrom": 0.103, "dopants": {"Be": {"effective_coordination_number": 3.06, "oxygen_bond_angstrom": 1.567, "share_of_its_oxygens_on_Si": 0.71, "share_of_its_oxygens_on_Hf": 0.65}, "Li": {"effective_coordination_number": 2.85, "oxygen_bond_angstrom": 2.01, "share_of_its_oxygens_on_Si": 0.83, "share_of_its_oxygens_on_Hf": 0.33}}, "Si_O_Si_bridges": 38, "oxygens_on_one_Si": 21, "O_O_bonds": 0}, "structure_from_the_learned_potentials": {"cell_angstrom": [10.5, 10.5, 28.0], "elements": "Si O O Si O O O O O O O O O O Si O O O O Si O Si O Si O O O Si O O Si O Si Si O O O O O Si O O Si Si Si Si Si O O O O O O Si Si O O O Si Si Si Si O O O O O O Si Si O O O O O Hf O O Hf Hf O O O Hf Hf O Hf O Hf O O Hf O O O O O O O O O O Hf Hf O Hf O Hf Hf Hf O O Hf O O O O O O O O Hf O O O O O O Hf O O Hf O Hf Hf O Hf O Hf Hf Hf O O O Be O Li O Li O Be O O Be Be Be O Be O", "tags": "011000001100101101111111010100100110011011101011111001101100001100000110122221121212221222111222221221211121111121112211121121211222111122212122111111111111111", "positions_angstrom": [[5.218, 5.362, 8.247], [3.207, 8.409, 14.896], [8.446, 5.451, 10.112], [4.324, 3.213, 6.358], [1.137, 1.319, 6.174], [6.629, 0.207, 6.376], [0.399, 10.289, 8.328], [4.559, 6.758, 7.688], [2.504, 3.516, 10.936], [8.838, 2.7, 17.435], [2.836, 3.386, 5.716], [2.194, 7.564, 6.904], [1.483, 8.157, 12.839], [7.838, 1.337, 8.494], [1.487, 3.258, 9.618], [0.604, 8.188, 10.387], [4.456, 1.588, 6.487], [8.93, 9.383, 9.797], [4.456, 6.263, 13.965], [9.927, 2.279, 14.01], [5.661, 5.427, 9.811], [4.29, 9.948, 9.701], [3.544, 0.53, 10.602], [6.981, 4.922, 10.662], [0.028, 6.51, 5.756], [0.352, 2.923, 12.779], [10.154, 7.907, 7.909], [0.104, 8.123, 11.969], [5.563, 3.87, 5.482], [4.366, 4.037, 7.781], [1.695, 7.844, 14.42], [4.326, 9.26, 6.535], [7.028, 4.199, 6.184], [9.598, 4.7, 9.281], [9.908, 9.607, 12.189], [3.38, 8.829, 8.9], [7.637, 2.713, 6.392], [5.234, 9.15, 10.778], [7.018, 3.269, 10.444], [1.472, 2.885, 6.453], [5.76, 3.326, 13.725], [7.406, 9.648, 12.082], [5.81, 9.569, 12.229], [0.607, 7.782, 6.586], [1.616, 2.398, 11.824], [0.201, 0.11, 6.707], [8.69, 10.107, 11.231], [6.998, 5.538, 12.155], [5.845, 6.106, 16.41], [5.688, 1.077, 16.055], [5.287, 0.611, 12.725], [1.792, 2.91, 8.044], [9.182, 0.542, 6.395], [7.194, 3.282, 17.531], [8.11, 2.21, 9.819], [9.522, 5.233, 7.805], [9.315, 3.118, 9.286], [0.887, 1.92, 10.422], [10.381, 8.952, 9.141], [7.81, 1.194, 6.892], [5.103, 0.162, 6.928], [3.623, 8.076, 7.475], [0.654, 4.684, 9.728], [8.532, 1.2, 11.006], [5.194, 0.178, 8.536], [0.514, 9.245, 5.871], [6.644, 5.122, 7.479], [0.252, 3.848, 5.979], [9.777, 5.136, 6.218], [7.152, 8.438, 17.797], [0.443, 8.719, 15.136], [8.309, 4.967, 5.496], [1.908, 2.209, 16.634], [5.483, 8.462, 20.693], [5.484, 5.743, 20.509], [1.986, 6.998, 22.09], [1.986, 5.744, 20.509], [3.883, 4.303, 15.311], [8.949, 6.117, 18.416], [5.481, 1.742, 22.082], [7.39, 9.806, 18.717], [3.731, 0.449, 22.447], [3.794, 9.789, 18.722], [7.232, 9.58, 20.979], [0.234, 4.335, 20.996], [1.98, 3.218, 20.7], [3.574, 8.552, 17.067], [7.23, 2.89, 22.516], [8.98, 1.742, 22.085], [8.983, 3.221, 20.704], [9.999, 3.562, 15.054], [3.508, 3.46, 17.045], [0.275, 0.993, 14.501], [7.232, 8.144, 22.513], [1.976, 0.494, 20.496], [8.987, 5.749, 20.515], [8.98, 0.496, 20.496], [1.985, 8.464, 20.692], [0.202, 9.91, 18.878], [0.231, 2.889, 22.518], [5.481, 0.492, 20.495], [8.082, 5.556, 14.339], [3.733, 4.332, 20.989], [2.027, 0.809, 18.339], [0.186, 4.649, 18.892], [5.462, 5.658, 18.279], [3.735, 8.146, 22.511], [1.93, 6.038, 18.449], [0.214, 3.501, 17.151], [6.038, 5.109, 14.614], [1.854, 7.468, 16.988], [7.429, 4.54, 18.702], [5.484, 6.996, 22.092], [3.875, 7.02, 18.323], [8.625, 7.978, 17.199], [7.013, 1.811, 18.412], [7.23, 0.448, 22.452], [3.736, 5.701, 22.464], [7.303, 3.734, 15.907], [0.14, 7.184, 18.707], [5.757, 8.964, 17.081], [3.734, 9.581, 20.975], [6.979, 7.105, 18.721], [1.859, 4.729, 16.968], [7.234, 5.701, 22.469], [9.407, 5.213, 16.741], [8.984, 8.467, 20.701], [8.372, 1.829, 13.855], [9.08, 0.891, 18.366], [5.484, 3.217, 20.697], [0.241, 5.702, 22.472], [1.98, 1.742, 22.083], [3.851, 1.733, 18.234], [5.49, 0.547, 18.025], [6.414, 1.666, 14.248], [0.337, 1.932, 18.584], [0.235, 9.583, 20.977], [0.228, 0.448, 22.452], [8.986, 6.999, 22.097], [0.184, 8.665, 17.278], [7.233, 4.335, 20.994], [3.593, 4.599, 18.823], [3.731, 2.89, 22.513], [0.238, 8.145, 22.511], [8.662, 4.585, 15.462], [9.644, 6.893, 12.461], [2.101, 1.406, 14.684], [5.474, 8.615, 13.432], [0.328, 5.188, 13.816], [1.991, 9.936, 16.922], [8.304, 6.116, 12.884], [5.523, 3.674, 17.551], [2.641, 1.599, 12.793], [10.342, 10.256, 15.232], [3.838, 0.983, 12.012], [4.415, 7.774, 14.011], [9.59, 10.411, 16.617], [3.242, 5.531, 14.612], [1.798, 6.211, 14.519]]}, "structure_after_r2SCAN": {"cell_angstrom": [10.5, 10.5, 28.0], "elements": "Si O O Si O O O O O O O O O O Si O O O O Si O Si O Si O O O Si O O Si O Si Si O O O O O Si O O Si Si Si Si Si O O O O O O Si Si O O O Si Si Si Si O O O O O O Si Si O O O O O Hf O O Hf Hf O O O Hf Hf O Hf O Hf O O Hf O O O O O O O O O O Hf Hf O Hf O Hf Hf Hf O O Hf O O O O O O O O Hf O O O O O O Hf O O Hf O Hf Hf O Hf O Hf Hf Hf O O O Be O Li O Li O Be O O Be Be Be O Be O", "tags": "011000001100101101111111010100100110011011101011111001101100001100000110122221121212221222111222221221211121111121112211121121211222111122212122111111111111111", "positions_angstrom": [[5.218, 5.362, 8.247], [3.353, 8.207, 14.637], [8.464, 5.414, 10.11], [4.324, 3.213, 6.358], [1.137, 1.319, 6.174], [6.629, 0.207, 6.376], [0.399, 10.289, 8.328], [4.559, 6.758, 7.688], [2.613, 3.517, 10.858], [8.996, 2.554, 17.197], [2.836, 3.386, 5.716], [2.194, 7.564, 6.904], [1.633, 8.019, 12.635], [7.838, 1.337, 8.494], [1.526, 3.259, 9.604], [0.68, 8.17, 10.301], [4.456, 1.588, 6.487], [8.94, 9.336, 9.819], [4.558, 6.083, 13.628], [10.11, 2.133, 13.822], [5.666, 5.4, 9.81], [4.339, 9.904, 9.693], [3.605, 0.446, 10.64], [6.992, 4.885, 10.628], [0.028, 6.51, 5.756], [0.522, 2.906, 12.666], [10.154, 7.907, 7.909], [0.203, 8.073, 11.867], [5.563, 3.87, 5.482], [4.366, 4.037, 7.781], [1.837, 7.644, 14.197], [4.326, 9.26, 6.535], [7.028, 4.199, 6.184], [9.631, 4.683, 9.272], [10.037, 9.567, 12.152], [3.38, 8.829, 8.9], [7.637, 2.713, 6.392], [5.382, 9.12, 10.694], [7.062, 3.239, 10.431], [1.472, 2.885, 6.453], [5.933, 3.206, 13.383], [7.524, 9.666, 12.122], [5.93, 9.494, 12.166], [0.607, 7.782, 6.586], [1.806, 2.361, 11.748], [0.201, 0.11, 6.707], [8.79, 10.098, 11.241], [7.015, 5.528, 12.123], [6.007, 5.955, 16.085], [5.778, 0.996, 15.845], [5.382, 0.502, 12.7], [1.792, 2.91, 8.044], [9.182, 0.542, 6.395], [7.346, 3.108, 17.26], [8.165, 2.191, 9.804], [9.522, 5.233, 7.805], [9.373, 3.096, 9.273], [1.019, 1.874, 10.383], [10.381, 8.952, 9.141], [7.81, 1.194, 6.892], [5.103, 0.162, 6.928], [3.623, 8.076, 7.475], [0.68, 4.676, 9.745], [8.643, 1.182, 10.971], [5.194, 0.178, 8.536], [0.514, 9.245, 5.871], [6.644, 5.122, 7.479], [0.252, 3.848, 5.979], [9.777, 5.136, 6.218], [7.313, 8.289, 17.489], [0.581, 8.542, 14.876], [8.309, 4.967, 5.496], [2.084, 2.043, 16.376], [5.657, 8.312, 20.389], [5.658, 5.593, 20.205], [2.16, 6.847, 21.786], [2.16, 5.594, 20.205], [4.06, 4.129, 15.016], [9.102, 5.982, 18.132], [5.655, 1.592, 21.778], [7.565, 9.639, 18.429], [3.905, 0.299, 22.143], [3.936, 9.631, 18.443], [7.406, 9.429, 20.675], [0.408, 4.184, 20.692], [2.154, 3.067, 20.396], [3.737, 8.4, 16.767], [7.404, 2.739, 22.212], [9.154, 1.592, 21.78], [9.157, 3.07, 20.399], [10.148, 3.38, 14.89], [3.686, 3.295, 16.753], [0.459, 0.835, 14.256], [7.406, 7.993, 22.208], [2.15, 0.343, 20.191], [9.161, 5.598, 20.211], [9.154, 0.345, 20.192], [2.159, 8.314, 20.388], [0.384, 9.76, 18.578], [0.405, 2.738, 22.214], [5.655, 0.341, 20.19], [8.291, 5.374, 14.136], [3.907, 4.182, 20.685], [2.196, 0.648, 18.044], [0.366, 4.51, 18.61], [5.629, 5.52, 17.957], [3.909, 7.995, 22.207], [2.099, 5.882, 18.143], [0.385, 3.34, 16.902], [6.187, 4.987, 14.242], [2.01, 7.32, 16.692], [7.594, 4.389, 18.408], [5.658, 6.845, 21.787], [4.038, 6.872, 18.014], [8.782, 7.83, 16.895], [7.166, 1.646, 18.14], [7.404, 0.297, 22.147], [3.91, 5.55, 22.16], [7.436, 3.469, 15.597], [0.303, 7.035, 18.412], [5.916, 8.826, 16.793], [3.908, 9.43, 20.671], [7.136, 6.96, 18.421], [2.033, 4.564, 16.675], [7.408, 5.55, 22.165], [9.537, 5.044, 16.494], [9.158, 8.316, 20.397], [8.565, 1.686, 13.654], [9.236, 0.736, 18.074], [5.658, 3.066, 20.393], [0.415, 5.551, 22.168], [2.154, 1.592, 21.779], [4.014, 1.593, 17.995], [5.628, 0.393, 17.783], [6.616, 1.628, 14.102], [0.498, 1.766, 18.303], [0.409, 9.432, 20.673], [0.402, 0.297, 22.148], [9.16, 6.849, 21.793], [0.338, 8.51, 16.993], [7.407, 4.184, 20.69], [3.764, 4.46, 18.52], [3.905, 2.739, 22.208], [0.412, 7.995, 22.207], [8.813, 4.388, 15.229], [9.725, 6.859, 12.328], [2.268, 1.175, 14.576], [5.631, 8.445, 13.295], [0.471, 4.956, 13.545], [2.171, 9.791, 16.605], [8.438, 6.062, 12.756], [5.692, 3.533, 17.287], [2.813, 1.605, 12.758], [10.476, 10.081, 14.936], [3.979, 0.916, 12.014], [4.53, 7.585, 13.74], [9.732, 10.26, 16.325], [3.38, 5.33, 14.302], [1.932, 6.011, 14.255]]}, "run_times": ["melt and quench of 2 cells with the learned potential PET-MAD, 64 runs (159 atoms): 2,230 to 5,603 s each on 4 vCPUs (AMD EPYC, Intel Xeon).", "r²SCAN relaxation, 128 runs (159 atoms): 107 to 1,411 s each on 16 vCPUs (AMD EPYC, Intel Xeon).", "HSE06 single point, 4 runs (159 atoms): 487 to 757 s each on 16 vCPUs (AMD EPYC, Intel Xeon)."]}